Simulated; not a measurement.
{"formula": "Ba3In2O5Cl2", "space_group": "I4/mmm", "property": "band gap", "method": {"name": "HSE06, without phonons or spin–orbit coupling, but for the values that name the coupling", "program": "dft", "known_error": "In our tests on 31 oxides and halides of Zn, Cd, Ga, In, Ge, Sn or Sb, HSE06's gap was nearly always narrower than the measured one, by 0.55 eV on average."}, "notes": ["Coordinates of k are in the reciprocal axes of the conventional cell."], "values": {"band_gap_eV": 2.93, "gap_type": "indirect", "valence_top_at": "zone-boundary point k = (0.5, 0.5, 0.5)", "conduction_bottom_at": "Γ", "least_direct_gap_eV": 3.86, "least_direct_gap_at": "Γ", "band_gap_with_spin_orbit_eV": 2.93}, "structure": {"cell": {"a": 4.254, "c": 25.125}, "sites": [["Ba", "2a", 0, 0, 0], ["Ba", "4e", 0, 0, 0.1605], ["In", "4e", 0, 0, 0.4177], ["O", "2b", 0, 0, 0.5], ["O", "8g", 0, 0.5, 0.0933], ["Cl", "4e", 0, 0, 0.2952]], "relaxed_in": "r²SCAN", "starting_structure": "a measured one from the Crystallography Open Database"}, "ground_state": {"method": "r²SCAN", "program": "dft", "energy_above_hull_meV_per_atom": 0, "band_gap_eV": 2.18, "magnetic_order": "none"}, "notes_on_the_results": {"notes": ["Spin–orbit coupling doesn't change the gap in r²SCAN on this structure, and so is taken not to change HSE06's."]}, "run_times": {"this_property": ["HSE06 single point with band energies (12 atoms, 49 k-points, bands at 3 k-points): 14 s on 16 vCPUs (AMD EPYC).", "r²SCAN+SOC single point with band energies (12 atoms, 49 k-points, with a search for the band edges over many further k-points): 12 s on 16 vCPUs (AMD EPYC).", "Together these used 6.9 vCPU-minutes.", "Of these, the runs added for a study of the band edges with spin–orbit coupling (methods run: r²SCAN+SOC) used 3.2 vCPU-minutes.", "A calculation may also rest on runs that weren't added for it."]}}